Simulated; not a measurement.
{"formula": "Ba4AsPCl2", "space_group": "P2/m", "property": "orbital make-up of the electronic states", "method": {"name": "r²SCAN+rVV10, with Löwdin's projections of the states", "program": "our DFT code", "known_error": "In our tests on 61 crystals, our DFT code and VASP agreed within 0.05 eV on a centre and 1 point on a share nine times in ten, but another choice of orbitals often changes a share by 10 to 60% of itself, and typically moves a centre by 0.1 eV, or by 0.3 for an early metal's d and 0.7 for a metal's p."}, "notes": ["Our DFT code projects the states on free atoms' orbitals, made orthogonal by Löwdin's method, and our own script averages over energy, so counts and shares are approximate.", "A shell's centre is the mean energy of the middle 80% of its filled states, over all its element's atoms, and its marks are the means around their 10% and 90% points. Its count includes its share of the bonds, so a formally empty shell has one too.", "Energies are from the valence-band top, and states are counted down to −17 eV. A shell may have gaps between its marks, so its centre is a mean and needn't be a level. Weight in a distant band can pull a mark far out, and the centre too.", "The shares of the highest filled and the lowest empty state are means over any states that are degenerate with them. Those within 0.3 eV can differ, since a flatter band nearby can outweigh that state.", "The rest of the states lies in shells that aren't named, such as most elements' outer s, or in no orbital, as between the atoms. Most metals' empty p shells aren't projected on, so their neighbours' counts and shares take in part of that weight.", "The empty d shell of Ba is projected on for the shares, and not for the counts.", "The d shell of Ba is wide enough to take in part of the neighbours' states, so its weight in the filled states can be too high.", "These states are calculated without spin–orbit coupling, which would split Ba 5p.", "The remaining notes are on the crystal's structure and ground state.", "The gap in r²SCAN+rVV10 is typically 20 to 30% too narrow, by our tests."], "structure": {"cell": {"a": 8.116, "b": 4.685, "c": 7.911, "beta": 110}, "sites": [["Ba", "2m", 0.2603, 0, 0.7716], ["Ba", "2n", 0.2466, 0.5, 0.2298], ["As", "1a", 0, 0, 0], ["P", "1e", 0.5, 0.5, 0], ["Cl", "1f", 0, 0.5, 0.5], ["Cl", "1g", 0.5, 0, 0.5]], "relaxed_in": "r²SCAN+rVV10", "starting_structure": "a calculated one from the Alexandria database"}, "values": {"filled_shells": {"Ba 5p": {"electrons_per_atom": 6.0, "centre_eV": -12.86, "lower_mark_eV": -13.2, "upper_mark_eV": -12.6}, "As 4s": {"electrons_per_atom": 1.8, "centre_eV": -8.29, "lower_mark_eV": -9.8, "upper_mark_eV": -8.2}, "As 4p": {"electrons_per_atom": 5.0, "centre_eV": -0.36, "lower_mark_eV": -1.2, "upper_mark_eV": -0.1}, "P 3p": {"electrons_per_atom": 5.0, "centre_eV": -0.41, "lower_mark_eV": -1.0, "upper_mark_eV": -0.1}, "Cl 3p": {"electrons_per_atom": 5.8, "centre_eV": -4.67, "lower_mark_eV": -4.9, "upper_mark_eV": -4.5}}, "shares_within_0.3_eV_of_the_valence_band_top_percent": {"As 4p": 37, "P 3p": 32, "Ba 5d": 26, "Cl 3p": 1, "the rest": 4}, "shares_within_0.3_eV_of_the_conduction_band_bottom_percent": {"Ba 5d": 95, "As 4p": 1, "P 3p": 1, "Cl 3p": 1, "the rest": 3}, "shares_of_the_highest_filled_state_percent": {"As 4p": 67, "Ba 5d": 25, "P 3p": 3, "Cl 3p": 2, "the rest": 3}, "shares_of_the_lowest_empty_state_percent": {"Ba 5d": 97, "the rest": 3}}, "ground_state": {"method": "r²SCAN+rVV10", "program": "our DFT code", "energy_above_hull_meV_per_atom": 1, "magnetic_order": "none"}, "notes_on_the_results": {"notes": ["The highest energy at which Ba 5p holds most of the states is −12.70 eV, and the next band begins 4.30 eV above that."]}, "run_times": {"this_property": ["Our DFT code, r²SCAN+rVV10 single point with density of states, 2 runs (8 atoms, 96 k-points, 768-point k-mesh for the density of states): 17 s each on 16 vCPUs (AMD EPYC).", "Of these, the runs added for the analysis of the shells (methods run: r²SCAN+rVV10) used 4.5 vCPU-minutes.", "Of these, the runs added for the analysis of the band edges (methods run: r²SCAN+rVV10) used 4.5 vCPU-minutes.", "A calculation may also rest on runs that weren't added for it."]}}